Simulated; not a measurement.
{"formula": "CoNi8Cu2", "space_group": "C2/m", "property": "relaxed structure and formation energy", "method": {"name": "r²SCAN", "program": "dft", "known_error": "On magnetic metals in our tests, it missed measured formation enthalpies by 0.08 eV per atom and volumes by 2% on average. Its competing phases and elements may have used any of our builds. Put on one zero, their energies agreed within 0.13 meV per atom in nine of ten, but about one magnetic run in fifty ended in another state."}, "notes": ["A learned potential took the relaxation's first steps, and DFT finished it. No distortion of lower symmetry was looked for, except any that an order of spins or orbitals brings, so the crystal may be unstable against one.", "The hull is built from a list of measured and predicted phases of these elements, in the same method. Most of those were relaxed by a learned potential and then loosely by DFT, which in a few left the potential's cell as it was.", "In our tests the cohesive energies of 22 transition metals missed by 0.4 eV per atom on average, and a compound carries its elements' errors in proportion.", "The states at the Fermi level are averaged over about 0.1 eV.", "A label such as Ni1 counts that element's sites, in the structure's order.", "The formation energy is relative to ferromagnetic fcc Co (lower in r²SCAN than its usual form), ferromagnetic fcc Ni and fcc Cu.", "Our list of phases has no other structure of this formula, so none was compared.", "r²SCAN puts the magnetic metals Cr, Fe and Co too low in energy beside many of their compounds, so one that has been made can seem unstable, most of all where that element is among its competing phases. In our tests, the formation energies of CoSb, Co₂P, Zr₂Co, HfCo₂, FeGe, FeSi and Cr₃Si lay about 0.1 to 0.2 eV per atom above measured ones, but those of Pt's alloys with Cr or Fe (CrPt₃, FePt, FePt₃ and Fe₃Pt) lay about as far below.", "r²SCAN can give a metal moments that are too large, or that the real one lacks, and can choose the wrong order."], "values": {"formation_energy_eV_per_atom": 0.029, "energy_above_hull_meV_per_atom": 34, "cohesive_energy_eV_per_atom": 4.49, "band_gap_eV": 0.0, "states_at_fermi_level_per_eV_per_atom": 0.88, "unenhanced_sommerfeld_coefficient_mJ_per_K2_per_mol_of_atoms": 2.08, "density_g_per_cm3": 9.26, "volume_Å3_per_atom": 10.69, "magnetic_order": "ferromagnetic", "kind_of_order_is_decided_in_this_method": true, "net_moment_μB_per_formula_unit": 7.28, "dimensions_of_bonding": 3, "is_polar": false, "nearest_neighbours_Å": {"Ni–Ni": 2.43, "Co–Ni": 2.44, "Cu–Cu": 2.47}, "neighbours": {"Co": "12 Ni (2 at 2.44, 2 at 2.45 and 8 at 2.46 Å) [cuboctahedron]", "Ni1": "8 Ni at 2.43 to 2.50 Å, 1 Co at 2.44 Å and 3 Cu (1 at 2.49 and 2 at 2.50 Å) [cuboctahedron]", "Ni2": "8 Ni (2 at 2.45, 3 at 2.49 and 3 at 2.50 Å), 1 Co at 2.45 Å and 3 Cu at 2.48 Å [cuboctahedron]", "Ni3": "7 Ni at 2.43 to 2.49 Å, 2 Co at 2.46 Å and 3 Cu (1 at 2.50 and 2 at 2.51 Å) [cuboctahedron]", "Ni4": "9 Ni at 2.43 to 2.49 Å, 2 Co at 2.46 Å and 1 Cu at 2.48 Å [cuboctahedron]", "Cu": "2 Cu at 2.47 Å and 10 Ni at 2.48 to 2.51 Å [cuboctahedron]"}, "shortest_distances_of_other_pairs_Å": {"Co–Cu": 3.51, "Co–Co": 3.52}, "lowest_mixture_of_other_formulas": [{"formula": "CoNi8", "space_group": "I4/mmm", "share_of_atoms": 0.818, "formation_energy_eV_per_atom": -0.007, "structure_is_from": "Alexandria"}, {"formula": "Cu", "share_of_atoms": 0.182}], "energy_above_that_mixture_meV_per_atom": 34}, "structure": {"cell": {"a": 12.585, "b": 3.516, "c": 5.5, "beta": 104.9}, "sites": [["Co", "2a", 0, 0, 0], ["Ni", "4i", 0.0884, 0, 0.4494], ["Ni", "4i", 0.1808, 0, 0.9092], ["Ni", "4i", 0.3657, 0, 0.8252], ["Ni", "4i", 0.4565, 0, 0.2726], ["Cu", "4i", 0.2738, 0, 0.3647]], "relaxed_in": "r²SCAN", "before_relaxation": {"source": "a calculated one from the Alexandria database", "space_group": "C2/m", "cell": {"a": 12.744, "b": 3.538, "c": 5.587, "beta": 105.24}, "sites": [["Co", "2a", 0, 0, 0], ["Ni", "4i", 0.0884, 0, 0.4501], ["Ni", "4i", 0.1807, 0, 0.9097], ["Ni", "4i", 0.3664, 0, 0.8258], ["Ni", "4i", 0.456, 0, 0.2729], ["Cu", "4i", 0.2734, 0, 0.3641]]}}, "run_times": {"relaxation_and_ground_state": ["The learned potential PET-OMat, first guess at the structure, which DFT may not use (11 atoms): 11 s on 4 vCPUs (Intel Xeon).", "r²SCAN single point, 2 runs (11 atoms): 16 s (80 k-points, spin-polarised) and 24 s (432 k-points, light settings) on 4 vCPUs (AMD EPYC).", "r²SCAN single point, 23 runs (spin-polarised): from 13 s (11 atoms, 432 k-points, light settings) to 2.2 min (22 atoms, 240 k-points, light settings) on 16 vCPUs, summing to 17 min.", "r²SCAN relaxation, 3 runs (spin-polarised): from 32 s (11 atoms, 360 k-points, 5 steps) to 48 s (22 atoms, 168 k-points, 5 steps) on 16 vCPUs, summing to 2.1 min.", "r²SCAN single point, 6 runs (spin-polarised, light settings): from 72 s to 6.7 min (both of those: 22 atoms, 216 k-points) on 16 vCPUs, summing to 22 min.", "r²SCAN single point, 2 runs (22 atoms, 216 k-points, spin-polarised, light settings): 8.5 to 22 min each on 32 vCPUs (Intel Xeon).", "r²SCAN single point, with its SCF unconverged (22 atoms, 216 k-points, spin-polarised, light settings): 10 min on 16 vCPUs (Intel Xeon).", "r²SCAN single point with band energies, 2 runs (11 atoms, 800 k-points, bands at 241 k-points, spin-polarised): 42 to 93 s each on 16 vCPUs.", "Together these used 31 vCPU-hours."]}}